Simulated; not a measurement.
{"formula": "LaSn3S6", "space_group": "P2_1/m", "property": "plasma frequency and Fermi velocity", "method": {"name": "r²SCAN+rVV10", "program": "The DFT code and BoltzTraP2 26.3.1", "known_error": "In our tests on 28 metals, its plasma frequencies missed the measured ones by 13% in the median and were mostly too high, most of all in the magnets Fe and FeSn, at 1.7 and 2.6 times the measured."}, "notes": ["BoltzTraP2 interpolated the bands from 340 irreducible k-points. The sums over the Fermi surface are at 300 K, without spin–orbit coupling. The plasma frequency is Drude's, unscreened. All electrons are taken to have one mean free path λ, which isn't calculated. Correlations that make electrons heavier are left out."], "values": {"plasma_frequency_eV": 1.4, "rms_fermi_velocity_1e5_m_per_s": 2.11, "resistivity_times_mean_free_path_1e-16_ohm_m2": 58.6, "lowest_plasma_frequency_eV": 0.92, "highest_plasma_frequency_eV": 1.75, "resistivity_times_mean_free_path_along_best_axis_1e-16_ohm_m2": 41.3, "resistivity_times_mean_free_path_along_worst_axis_1e-16_ohm_m2": 105}, "structure": {"cell": {"a": 11.379, "b": 3.951, "c": 11.725, "beta": 114.98}, "sites": [["La", "2e", 0.1522, 0.25, 0.4169], ["Sn", "2e", 0.216, 0.25, 0.7701], ["Sn", "2e", 0.4737, 0.25, 0.3412], ["Sn", "2e", 0.8711, 0.25, 0.9883], ["S", "2e", 0.2397, 0.25, 0.1673], ["S", "2e", 0.4075, 0.25, 0.7073], ["S", "2e", 0.6491, 0.25, 0.5713], ["S", "2e", 0.6905, 0.25, 0.0732], ["S", "2e", 0.8801, 0.25, 0.4068], ["S", "2e", 0.9982, 0.25, 0.7707]], "relaxed_in": "r²SCAN+rVV10", "starting_structure": "a calculated one from the Alexandria database"}, "ground_state": {"method": "r²SCAN+rVV10", "program": "dft", "energy_above_hull_meV_per_atom": 89, "magnetic_order": "none"}, "notes_on_the_results": {"notes": ["The plasma frequency is 1.75 eV at 9° from the normal to the bc plane, 1.40 along b and 0.92 at 9° from c, with a root mean square of 1.40. On their own k-mesh, these sums have 0.40 states per eV and atom at the Fermi level.", "The resistivity times λ is 41.3 × 10⁻¹⁶ Ω m² at 12° from the normal to the bc plane, 57.3 along b and 105 at 12° from c, with a harmonic mean of 58.6."]}, "run_times": {"this_property": ["r²SCAN+rVV10 single point with band energies, 5 runs (20 atoms, 100 k-points): from 17 s (bands at 52 k-points) to 47 s (bands at 320 k-points) on 16 vCPUs (AMD EPYC), summing to 2.9 min.", "BoltzTraP2, band interpolation and Boltzmann transport, 3 runs (20 atoms, 4 bands): from 2 s (52 irreducible k-points) to 3 s (143 irreducible k-points) on 4 vCPUs (AMD EPYC), summing to 7 s.", "Together these used 46 vCPU-minutes."]}}